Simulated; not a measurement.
{"formula": "LiCuSe", "space_group": "Pnma", "property": "orbital make-up of the electronic states", "method": {"name": "r²SCAN, with Löwdin's projections of the states", "program": "our DFT code", "known_error": "In our tests on 61 crystals, our DFT code and VASP agreed within 0.05 eV on a centre and 1 point on a share nine times in ten, but another choice of orbitals often changes a share by 10 to 60% of itself, and typically moves a centre by 0.1 eV, or by 0.3 for an early metal's d and 0.7 for a metal's p."}, "notes": ["Our DFT code projects the states on free atoms' orbitals, made orthogonal by Löwdin's method, and our own script averages over energy, so counts and shares are approximate.", "A shell's centre is the mean energy of the middle 80% of its filled states, over all its element's atoms, and its marks are the means around their 10% and 90% points. Its count includes its share of the bonds, so a formally empty shell has one too.", "Energies are from the valence-band top, and states are counted down to −12 eV, or −17 for Se 4p. A shell may have gaps between its marks, so its centre is a mean and needn't be a level. Weight in a distant band can pull a mark far out, and the centre too.", "The shares of the highest filled and the lowest empty state are means over any states that are degenerate with them. Those within 0.3 eV can differ, since a flatter band nearby can outweigh that state.", "These states are calculated without spin–orbit coupling, which would split Se 4p.", "The remaining notes are on the crystal's structure and ground state.", "r²SCAN puts Cu's and Ag's filled d levels too high, so such a compound's gap is typically 0.6 to 1.1 eV too narrow, and can close."], "caution": "Some of these results are doubtful; see the notes after them.", "values": {"filled_shells": {"Cu 3d": {"electrons_per_atom": 9.8, "centre_eV": -2.4, "lower_mark_eV": -4.0, "upper_mark_eV": -1.2}, "Se 4p": {"electrons_per_atom": 5.1, "centre_eV": -3.84, "lower_mark_eV": -5.9, "upper_mark_eV": -0.9}}, "shares_within_0.3_eV_of_the_valence_band_top_percent": {"Se 4p": 56, "Cu 3d": 41, "the rest": 3}, "shares_within_0.3_eV_of_the_conduction_band_bottom_percent": {"Se 4p": 16, "Cu 3d": 3, "the rest": 81}, "shares_of_the_highest_filled_state_percent": {"Se 4p": 60, "Cu 3d": 39, "the rest": 1}, "shares_of_the_lowest_empty_state_percent": {"Se 4p": 10, "Cu 3d": 3, "the rest": 87}}, "structure": {"cell": {"a": 6.639, "b": 3.892, "c": 7.254}, "sites": [["Li", "4c", 0.038, 0.25, 0.176], ["Cu", "4c", 0.1173, 0.25, 0.5545], ["Se", "4c", 0.2483, 0.25, 0.8767]], "relaxed_in": "r²SCAN", "starting_structure": "a calculated one from the Alexandria database"}, "ground_state": {"method": "r²SCAN", "program": "our DFT code", "energy_above_hull_meV_per_atom": 29, "magnetic_order": "none"}, "notes_on_the_results": {"notes": ["The rest of the states lies in shells that aren't named, such as most elements' outer s, or in no orbital, as between the atoms. At the conduction-band bottom it is so large that the named shells are a poor description. Most metals' empty p shells aren't projected on, so their neighbours' counts and shares take in part of that weight."]}, "run_times": {"this_property": ["Our DFT code, r²SCAN single point with density of states (12 atoms, 112 k-points, 1,008-point k-mesh for the density of states): 19 s on 16 vCPUs (Intel Xeon)."]}}